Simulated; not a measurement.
{"formula": "MgFeRhO4", "space_group": "P4_122", "property": "magnetic ground state among collinear orders", "method": {"name": "r²SCAN+U (U = 2.5 eV on Fe)", "program": "dft", "known_error": "On oxides and halides with a U in our tests, it told rightly whether a magnet has a net moment or is an antiferromagnet in 158 of 184, missed measured ordered moments by 0.3 μB on average, and gave an order to 10 of 11 that really have none. Its competing phases and elements may have used any of our builds. Put on one zero, their energies agreed within 0.13 meV per atom in nine of ten, but about one magnetic run in fifty ended in another state."}, "notes": ["The moments are spins alone, and a site's is that within a sphere whose radius is about 0.4 of its atom's shortest bond.", "A label such as O1 counts that element's sites, in the structure's order.", "In our tests on oxides, the gap in r²SCAN with a U missed measured ones by 0.5 eV on average, and was about as often too wide as too narrow."], "caution": "Some of these results are doubtful; see the notes after them.", "structure": {"cell": {"a": 5.995, "c": 8.524}, "sites": [["Mg", "4c", 0.2539, 0.2539, 0.375], ["Fe", "4a", 0, 0.2465, 0], ["Rh", "4b", 0.5, 0.2437, 0], ["O", "8d", 0.0126, 0.2464, 0.7612], ["O", "8d", 0.249, 0.4767, 0.99]], "relaxed_in": "r²SCAN+U (U = 2.5 eV on Fe)", "starting_structure": "a calculated one from the Open Quantum Materials Database"}, "values": {"magnetic_order": "antiferromagnetic", "kind_of_order_is_decided_in_this_method": true, "net_moment_μB_per_formula_unit": 0.0, "site_moments_μB": {"Fe": [4.01, -4.01], "O1": [0.19, -0.19], "O2": [0.1, -0.1]}, "list_of_orders": [{"order": "the ground state's order (spins opposed in none of the Fe–Fe pairs at 2.99 Å, none at 5.19 Å, all at 5.21 Å and all at 5.23 Å)", "energy_meV_per_magnetic_atom": -2.2}, {"order": "parallel spins", "energy_meV_per_magnetic_atom": 0}, {"order": "spins opposed in half of the Fe–Fe pairs at 2.99 Å, all at 5.19 Å, half at 5.21 Å and none at 5.23 Å", "energy_meV_per_magnetic_atom": 8.5}, {"order": "spins opposed in half of the Fe–Fe pairs at 2.99 Å, half at 5.19 Å, half at 5.21 Å and half at 5.23 Å", "energy_meV_per_magnetic_atom": 10.9}, {"order": "spins opposed in all of the Fe–Fe pairs at 2.99 Å, none at 5.19 Å, none at 5.21 Å and all at 5.23 Å", "energy_meV_per_magnetic_atom": 19.3}]}, "measured": ["Measured on MgRhFeO4 (spinel, Fd-3m): saturation moment per atom 0.109 μB (polycrystal)."], "ground_state": {"method": "r²SCAN+U", "program": "dft", "energy_above_hull_meV_per_atom": 6}, "notes_on_the_results": {"notes": ["By their coarse meshes of k-points, the list's energies can be several meV off.", "Spins are parallel out to 5.19 Å, and opposed in all of the Fe–Fe pairs at 5.21 Å and in all at 5.23 Å. The spins form (110) layers 2.1 Å apart, two up and two down.", "This is the lowest state found from eight collinear starts. The list's distances and energies, per Fe, are from rougher runs with fewer k-points, on the structure relaxed from parallel spins. With the full k-points, and relaxed only where that promised a gain, this state lies 2.2 meV per Fe below parallel spins. Relaxing this order promised next to no gain, so its structure is the one to which the parallel start relaxed. The list leaves out further states, from +11.0 up."]}}